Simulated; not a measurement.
{"formula": "Nb3WTe7Se", "space_group": "R3m", "property": "band gap", "method": {"name": "HSE06, without phonons or spin–orbit coupling", "program": "dft", "known_error": "In our tests HSE06 left no gap in two magnets that are measured to have one of about 1 eV or more."}, "notes": ["The calculation keeps the crystal's symmetry, so it could miss a gap that needs orbitals or charges to order, or atoms to pair.", "Spin–orbit coupling, which is left out, can open a gap in a partly filled 4d or 5d shell.", "An atomic sphere holds only a third to three quarters of a 4d or 5d ion's spin.", "The remaining notes are on the crystal's structure and ground state.", "r²SCAN+rVV10 can give a metal moments that are too large, or that the real one lacks, and can choose the wrong order."], "caution": "The crystal's structure or ground state is in some doubt; see the notes after the results.", "structure": {"cell": {"a": 3.623, "c": 83.566}, "sites": [["Nb", "3a", 0, 0, 0], ["Nb", "3a", 0, 0, 0.2486], ["Nb", "3a", 0, 0, 0.4974], ["W", "3a", 0, 0, 0.7457], ["Te", "3a", 0, 0, 0.1418], ["Te", "3a", 0, 0, 0.1861], ["Te", "3a", 0, 0, 0.4337], ["Te", "3a", 0, 0, 0.6445], ["Te", "3a", 0, 0, 0.6888], ["Te", "3a", 0, 0, 0.893], ["Te", "3a", 0, 0, 0.9374], ["Se", "3a", 0, 0, 0.3939]], "relaxed_in": "r²SCAN+rVV10", "starting_structure": "a calculated one, made by putting other elements into a structure from the Materials Project or the Crystallography Open Database and relaxing it with the learned potential PET-OMat"}, "values": {"band_gap_eV": 0.0, "sizes_of_the_largest_moments_within_atomic_spheres_μB": {"Nb": 0.67}}, "ground_state": {"method": "r²SCAN+rVV10", "program": "dft", "energy_above_hull_meV_per_atom": 45, "band_gap_eV": 0.0, "band_gap_with_spin_orbit_eV": 0.0, "magnetic_order": "ferrimagnetic", "kind_of_order_is_decided_in_this_method": false}, "notes_on_the_results": {"notes": ["Neither spin has a gap at the Fermi level in HSE06.", "The remaining notes are on the crystal's structure and ground state.", "The magnetic order is undecided, since the lowest states are too close to rank with confidence."]}, "run_times": {"this_property": ["HSE06 single point with band energies (12 atoms, 64 k-points, bands at 5 k-points, spin-polarised): 4.4 min on 16 vCPUs (Intel Xeon).", "HSE06 single point with band energies (12 atoms, 64 k-points, bands at 6 k-points, spin-polarised): 2.8 min on 32 vCPUs (Intel Xeon).", "PBEsol+U single point, 2 runs (12 atoms, 16 k-points, spin-polarised): 70 s to 1.9 min each on 4 vCPUs (Intel Xeon).", "PBEsol+U search for the lowest filling of the orbitals (12 atoms, 16 k-points, spin-polarised, light settings): 7.5 min on 4 vCPUs (Intel Xeon).", "PBEsol+U single point, 5 runs (12 atoms, 16 k-points, spin-polarised): 29 to 37 s each on 4 vCPUs (Intel Xeon), summing to 2.6 min.", "Together these used 3.5 vCPU-hours."]}}